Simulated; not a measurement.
{"formula": "Ga2AsP", "space_group": "P-4m2", "property": "point defect", "of": {"defect": "As on P's site"}, "method": {"name": "DD-RSH-CAM supercell at one k-point, with the atoms held where r²SCAN left them after a search in PBEsol, and corrected for its size", "program": "VASP 6.6.1, with our DFT code for the band gap and the permittivities, and pydefect 0.10.1 for the correction", "known_error": "This sort of defect wasn't checked systematically, but donors' levels deeper than 0.1 eV were 0.4 eV from measured ones on average, and anion vacancies' 0.2 eV."}, "notes": ["An electron that might trap itself beside it wasn't sought. Only the nearest neighbours are listed, so longer bonds may be left out.", "The remaining notes are on the crystal's structure and ground state.", "The gap in r²SCAN is typically 20 to 30% too narrow, by our tests."], "caution": "Some of these results are doubtful; see the notes after them.", "values": {"host_band_gap_eV": 1.9, "stable_charges": [0], "transition_levels": []}, "structure": {"cell": {"a": 3.929, "c": 5.559}, "sites": [["Ga", "2g", 0, 0.5, 0.2585], ["As", "1a", 0, 0, 0], ["P", "1c", 0.5, 0.5, 0.5]], "relaxed_in": "r²SCAN", "starting_structure": "an ordered model of a disordered alloy, made by putting other elements into a structure from the Materials Project or the Crystallography Open Database and relaxing it with the learned potential PET-OMat"}, "ground_state": {"method": "r²SCAN", "program": "our DFT code", "energy_above_hull_meV_per_atom": 8, "magnetic_order": "none"}, "notes_on_the_results": {"notes": ["Charges from +2 to −2 were calculated, in a supercell of 48 atoms whose images lie 10.4 Å apart. There, at one mean-value k-point, away from Γ, VASP relaxed 13 defect structures with PBEsol, and then, with r²SCAN, the best at each charge that the defect held. A relaxation stops, often at its first step in the second functional, once it is predicted to gain under 4 meV more in the first or 8 meV in the second, and that gain is counted. One that runs out of steps may have up to 50 meV left. The size correction (after Kumagai and Oba) uses a static permittivity of 12.3.", "VASP then ran DD-RSH-CAM on one of the defect's structures and on the perfect cell, with the atoms held. Those are the states that were stable in r²SCAN or might become so, and the hybrid hasn't tested any other charge. The valence-band top is the perfect cell's highest level, moved by r²SCAN's step from its k-point to the true top, and the gap of 1.9 eV is DD-RSH-CAM's by our DFT code. DD-RSH-CAM's share of exact exchange falls from 100% at short range to 10% at long range, which is the inverse of the crystal's electronic permittivity, and is half way between at 0.4 Å.", "The defect is neutral at every Fermi level, with no level found in the gap. No positive state was found to be stable in the gap. No negative state was found to be stable in the gap.", "Counting from the valence-band top, the study from r²SCAN's energies, in HSE06's gap of 1.9 eV, has no level in the gap.", "At a charge of 0, it has 4 Ga at 2.44 Å, where P had 4 Ga at 2.38 Å.", "Another form of this crystal is 4 meV per atom lower, so this one may be unstable to a distortion that this supercell can't hold."]}, "run_times": {"this_property": ["Our DFT code, r²SCAN DFPT permittivity and Born charges with their ground state (4 atoms, 245 k-points, 1,183-point k-mesh for the density and further k-points of its own for the field's response): 43 s on 4 vCPUs (AMD EPYC).", "Our DFT code, RPA@r²SCAN dielectric matrix at one q-point with its ground state (4 atoms, 4 k-points, 770 empty bands, 150 eV screening cutoff): 8 s on 4 vCPUs (AMD EPYC).", "Our DFT code, DD-RSH-CAM single point (4 atoms, 108 k-points): 12 s on 16 vCPUs (AMD EPYC).", "Our DFT code, DD-RSH-CAM's screened stand-in single point with band energies (4 atoms, 108 k-points, bands at 1 k-point): 18 s on 16 vCPUs (AMD EPYC).", "Our DFT code, r²SCAN single point (4 atoms, 96 k-points): 5 s on 4 vCPUs (AMD EPYC).", "Our DFT code, HSE06 single point with band energies (4 atoms, 108 k-points, bands at 1 k-point): 13 s on 16 vCPUs (AMD EPYC).", "Our DFT code, r²SCAN single point with band energies (4 atoms, 216 k-points, bands at 4 k-points): 7 s on 4 vCPUs (AMD EPYC).", "Our DFT code, r²SCAN DFPT Γ-point phonons, permittivity and Born charges with their ground state (4 atoms, 245 k-points, 1,183-point k-mesh for the density and further k-points of its own for the field's response): 41 s on 4 vCPUs (AMD EPYC).", "pydefect, finite-size charge corrections, 13 runs: 2 to 3 s each on 4 vCPUs (AMD EPYC), summing to 27 s.", "Its runs, timed or not, include those on the perfect crystal, and the semilocal search for the defect's structures."]}}